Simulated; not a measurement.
{"formula": "NaPbInF6", "space_group": "P4_2nm", "property": "refractive index and optical absorption", "method": {"name": "r²SCAN by independent particles, moved to HSE06's gap, without excitons, local fields, phonons or spin–orbit coupling", "program": "dft", "known_error": "In our tests on 54 crystals with direct gaps over 1.2 eV, it missed the refractive index measured below the gap by 3% on average, while Abbe numbers were about a quarter too high, and absorption near the edge was often only half the measured."}, "notes": ["The onsets share the error of HSE06's gap. In our tests on ten halides of Tl or Pb, HSE06 without spin–orbit coupling missed the measured gap by 0.3 eV on average, either way.", "In our tests on five halides of Tl or Pb, HSE06's gap with the coupling was 0.4 to 1.0 eV narrower than the measured one.", "Coordinates of k are in the reciprocal axes of the conventional cell.", "The remaining notes are on the crystal's structure and ground state.", "Without spin–orbit coupling, the gap in r²SCAN of a halide of Tl or Pb is typically about 10% too narrow.", "With spin–orbit coupling a gap in r²SCAN is usually too narrow, so it needn't be nearer the real one than the gap without."], "caution": "Some of these results are doubtful; see the notes after them.", "values": {"refractive_index_at_long_wavelengths": 1.55, "electronic_permittivity": 2.41, "refractive_index_at_589_nm": 1.57, "refractive_index_at_589_nm_by_polarisation": {"across c": 1.56, "along c": 1.59}, "birefringence_at_long_wavelengths": 0.031, "birefringence_at_589_nm": 0.032, "abbe_number": 41, "onset_of_direct_absorption_at_1_per_μm_eV": 6.05, "onset_above_band_gap_eV": 0.03, "onset_of_direct_absorption_at_10_per_μm_eV": 6.07, "direct_absorption_at_589_nm_per_μm": 0, "efficiency_of_an_ideal_solar_cell_0.5_μm_thick_by_direct_absorption_percent": 0.0}, "structure": {"cell": {"a": 5.248, "c": 10.692}, "sites": [["Na", "2a", 0, 0, 0], ["Pb", "2a", 0, 0, 0.3299], ["In", "2a", 0, 0, 0.6647], ["F", "4c", 0.1769, 0.1769, 0.8167], ["F", "4c", 0.1923, 0.1923, 0.5228], ["F", "4c", 0.2178, 0.2178, 0.1605]], "relaxed_in": "r²SCAN", "starting_structure": "a calculated one from the Alexandria database"}, "ground_state": {"method": "r²SCAN", "program": "dft", "energy_above_hull_meV_per_atom": 33, "magnetic_order": "none"}, "notes_on_the_results": {"notes": ["Every transition is moved up by 0.95 eV, which makes the least direct gap 6.05 eV, as in HSE06. The band gap in HSE06 is 6.02 eV, and without phonons nothing is absorbed between the two.", "The transition across r²SCAN's least direct gap, at a point near k = (0.5, 0.02, 0.44), is allowed: its Kane energy 2|p|²/m is 2.20 eV, as a mean over polarisations (2.8 across c and 1.1 along c). Several states lie at each end, and the Kane energy is summed over those at one end.", "Up to 13 eV, the mean ε₂, smoothed by 0.1 eV, has peaks of 2.5 at 6.3 eV, 3.1 at 8.2 eV, 2.3 at 10.0 eV and 1.3 at 12.7 eV.", "Spin–orbit coupling, which is left out, narrows the least direct gap by 0.40 eV, and may move the onsets by as much."]}, "run_times": {"this_property": ["HSE06 single point with band energies (18 atoms, 16 k-points, bands at 6 k-points): 16 s on 16 vCPUs (AMD EPYC).", "r²SCAN single point with independent-particle optics (18 atoms, 64 k-points, 139 bands, k·p interpolation between the k-points): 72 s on 4 vCPUs (Intel Xeon).", "r²SCAN single point with independent-particle optics (18 atoms, 64 k-points, 1 k-point for the optics, 37 empty bands): 48 s on 4 vCPUs (Intel Xeon).", "Together these used 12 vCPU-minutes."]}}